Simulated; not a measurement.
{"material": "amorphous Hf₅₅Al₄₅ oxynitride with 50% N", "nominal_atomic_percent": {"Al": 18.6, "Hf": 22.73, "N": 29.34, "O": 29.34}, "how_its_cells_were_made": "The learned potential PET-MAD-S 1.6 cooled 6 melts of about 100 atoms (starting temperature 4200 to 4400 K) at 92 to 97 K/ps, with its pressure corrected to DFT's, to 45% of their starting temperature, and then to 300 K in a few ps. VASP, in r²SCAN+rVV10 without spin, then relaxed each glass's atoms and volume at 0 K. Springs kept the hot anions from pairing. So fast a quench leaves more disorder than a real glass has, and the composition may really crystallise or unmix.", "cells": 6, "density": {"method": "The volume that VASP's r²SCAN+rVV10 gave after the learned potential's quench.", "known_error": "It was 4% from the measured density (root mean square) in 45 oxide glasses and dense films.", "g_per_cm3": 7.46}, "thermal_conductivity": {"method": "Calculated by the harmonic theory of Allen and Feldman, in r²SCAN+rVV10 without spin, by our plane-wave PAW DFT code. That relaxed each cell's atoms again at its volume, to 0.003 eV/Å, and found its force constants by perturbation theory, at 500 eV and Γ. They were interpolated to 4×4×4 wavevectors, with the long-ranged forces of the Born charges. A mode's diffusivity sums its couplings to the others by the heat flux, and we gave that sum's delta function a Gaussian's standard deviation of 1.3 to 1.4 meV, which is four spacings of the lower half of the modes. The modes have Bose–Einstein statistics, and the structure is frozen at every temperature. Anharmonicity, the long free paths of sound waves, any electrons' heat and a film's interfaces are left out.", "known_error": "It usually reads low, and it failed its check on films. For about 55 bulk oxide glasses at room temperature, it gave a median 0.8 of the measured value, and 0.65 to 1.1 for eight in ten. About a quarter of those were measured as diffusivities, which we multiplied by our own heat capacities. For 19 oxide and nitride films the median was 0.8 too, but that range was 0.5 to 1.6, and it predicted the changes between one laboratory's films no better than assuming none. In–Zn and In–Ga–Zn oxides read 0.45 to 0.75, and no oxide of Hf or Zr could be checked. Other temperatures are nearly unchecked, and the cold values can be much lower still, as Si₃N₄'s was at 100 K.", "numerical_tests": "In tests on three to fourteen oxide cells each, other k-points, a higher cutoff or HSE06 moved the value at 300 K by under 2%. Twice the atoms moved Al₂O₃'s by 2%, and SiO₂'s by −1 ± 8%. VASP's force constants, with our own sum, agreed within 3% in two cells.", "at_300_k_w_per_m_k": 0.79, "its_standard_error_over_the_cells": 0.006, "by_cell_at_300_k_w_per_m_k": {"1": 0.779, "2": 0.78, "3": 0.787, "4": 0.777, "5": 0.808, "6": 0.812}, "thermal_diffusivity_at_300_k_mm2_per_s": 0.327, "by_temperature_w_per_m_k": {"100 K": 0.346, "150 K": 0.497, "200 K": 0.622, "250 K": 0.718, "300 K": 0.79, "400 K": 0.885, "500 K": 0.941, "600 K": 0.974}}, "minimum_thermal_conductivity": {"method": "Cahill and Pohl's formula, for comparison, with the speeds of sound from Voigt's averages of VASP's r²SCAN+rVV10 elastic constants. For those a learned potential proposed how the ions follow a strain.", "known_error": "For about 75 oxides and nitrides, the value at 300 K was a median 1.0 times the measured one, and 0.7 to 1.6 for eight in ten. Such cells' Young's moduli average about a fifth under the measured ones, so the speeds are probably a tenth low.", "longitudinal_and_transverse_speeds_km_per_s": [5.5, 2.95], "at_300_k_w_per_m_k": 1.0, "at_high_temperature_w_per_m_k": 1.2}, "thermodynamics": {"method": "Our harmonic sums over the same r²SCAN+rVV10 modes of our DFT code, at constant volume.", "known_error": "They weren't checked against measurements. They leave out anharmonicity, expansion, the glass transition and the configurational entropy.", "heat_capacity_j_per_g_k": {"100 K": 0.123, "150 K": 0.189, "200 K": 0.245, "250 K": 0.29, "300 K": 0.324, "400 K": 0.37, "500 K": 0.397, "600 K": 0.414}, "vibrational_entropy_at_300_k_j_per_k_and_mole_of_atoms": 17.5, "zero_point_energy_mev_per_atom": 77.9}, "vibrations": {"method": "Our sums over the same harmonic r²SCAN+rVV10 modes and Allen–Feldman diffusivities of our DFT code, with the cells pooled. A participation ratio is 1 where all atoms share a mode's energy equally.", "known_error": "They weren't checked against measurements. In four cells of various glasses, VASP's wavenumbers agreed within about 5 cm⁻¹ (root mean square). So small a cell describes the lowest band poorly, and overstates a localised mode's participation ratio.", "columns": ["per cent of the modes", "their mean diffusivity in mm²/s", "per cent of the conductivity at 300 K", "their mean participation ratio at Γ", "per cent of the infrared intensity at Γ, by the Born charges of every cell"], "by_wavenumber_per_cm": {"0 to 100": [7.9, 0.543, 18.4, 0.18, 0.8], "100 to 200": [16.2, 0.318, 21.4, 0.24, 4.0], "200 to 300": [13.0, 0.302, 15.0, 0.35, 9.5], "300 to 400": [12.3, 0.322, 13.6, 0.34, 14.5], "400 to 500": [13.1, 0.306, 11.9, 0.34, 17.2], "500 to 600": [12.0, 0.286, 8.6, 0.3, 23.4], "600 to 700": [9.9, 0.278, 5.6, 0.29, 15.2], "700 to 800": [8.7, 0.259, 3.7, 0.24, 9.1], "800 to 900": [6.1, 0.206, 1.6, 0.14, 5.3], "900 to 1000": [0.9, 0.105, 0.1, 0.05, 1.0], "1100 to 1200": [0.1, 0.003, 0.0, 0.02, 0.1]}}, "dielectric_response": {"method": "Perturbation theory in r²SCAN+rVV10 by our DFT code, on a shifted 2×2×2 mesh, with the ions' part from the harmonic modes at Γ. One soft mode can dominate that part in a cell, so these are medians over every cell.", "known_error": "These weren't themselves checked against measurements. In 356 oxide cells both constants were a median 2% above those of a method in VASP, whose static constant erred by about 25% against measured oxides. That one was 1.6 to 1.8 times too high for five of nine films with much La or Zr, and only 0.4 to 0.6 of the four highest measured constants, those of Nb₂O₅, SrTa₂O₆, LaLuO₃ and a bismuth borate.", "electronic_dielectric_constant": 5.02, "static_dielectric_constant": 18.5, "mean_born_charges_e": {"Al": 2.85, "Hf": 4.66, "N": -2.95, "O": -2.47}}, "run_times": ["r²SCAN+rVV10 relaxation, perturbation theory with a field and Allen–Feldman sums in our DFT code, 6 runs (97 to 104 atoms): 558 to 742 s each on 16 vCPUs (AMD EPYC)."]}